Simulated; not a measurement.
{"formula": "SrBe2MnF8", "space_group": "C2/m", "property": "orbital make-up of the electronic states", "method": {"name": "r²SCAN+U (U = 1.7 eV on Mn), with Löwdin's projections of the states", "program": "our DFT code", "known_error": "In our tests on eleven compounds of Cr to Ni, VASP's U, which acts on other orbitals than our DFT code's, gave the d states 1 to 9 points more of the valence edge, in one made the lowest empty state another band's, and moved the d states' centre up by up to 0.4 eV and the anion's p down by up to 0.6 in the five where those were compared, while another choice of orbitals often changes a share by 10 to 60% of itself."}, "notes": ["Our DFT code projects the states on free atoms' orbitals, made orthogonal by Löwdin's method, and our own script averages over energy, so counts and shares are approximate.", "A shell's centre is the mean energy of the middle 80% of its filled states, over all its element's atoms, and its marks are the means around their 10% and 90% points. Its count includes its share of the bonds, so a formally empty shell has one too.", "What a shell has below the lowest energy that is counted, as in the 2s bands of N, O and F, is left out, so its count can be short.", "Energies are from the valence-band top, and states are counted down to −12 eV. A shell may have gaps between its marks, so its centre is a mean and needn't be a level. Weight in a distant band can pull a mark far out, and the centre too.", "The U lowers the filled states of the shell that it acts on and raises the empty ones, so these figures depend on its size.", "The shares of the highest filled and the lowest empty state are means over any states that are degenerate with them. Those within 0.3 eV can differ, since a flatter band nearby can outweigh that state.", "The empty d shell of Sr is projected on for the shares, and not for the counts.", "The d shell of Sr is wide enough to take in part of the neighbours' states, so its weight in the filled states can be too high.", "The remaining notes are on the crystal's structure and ground state.", "In our tests on five chlorides and bromides, the gap in r²SCAN with a U was up to 1.5 eV too narrow. We have tested no fluoride, whose gap may be several eV too narrow.", "r²SCAN+U can choose the wrong magnetic order, or give one to a crystal that really has none."], "caution": "Some of these results are doubtful; see the notes after them.", "structure": {"cell": {"a": 7.869, "b": 5.317, "c": 7.508, "beta": 93.35}, "sites": [["Sr", "2a", 0, 0, 0], ["Be", "4i", 0.3779, 0, 0.7302], ["Mn", "2c", 0, 0, 0.5], ["F", "4i", 0.2558, 0, 0.5658], ["F", "4i", 0.3, 0, 0.9153], ["F", "8j", 0.0114, 0.2566, 0.276]], "relaxed_in": "r²SCAN+U (U = 1.7 eV on Mn)", "starting_structure": "a calculated one from the Alexandria database"}, "values": {"filled_shells": {"Mn 3d": {"electrons_per_atom": 5.1, "centre_eV": -1.65, "lower_mark_eV": -5.0, "upper_mark_eV": -0.2}, "F 2p": {"electrons_per_atom": 5.7, "centre_eV": -4.38, "lower_mark_eV": -6.1, "upper_mark_eV": -3.1}}, "shares_within_0.3_eV_of_the_valence_band_top_percent": {"Mn 3d": 71, "F 2p": 25, "the rest": 4}, "shares_within_0.3_eV_of_the_conduction_band_bottom_percent": {"Sr 4d": 3, "F 2p": 2, "Mn 3d": 1, "the rest": 94}, "shares_of_the_highest_filled_state_percent": {"Mn 3d": 71, "F 2p": 26, "the rest": 3}, "shares_of_the_lowest_empty_state_percent": {"Sr 4d": 2, "F 2p": 1, "the rest": 96}, "other_spins_edge_below_the_valence_band_top_eV": 2.59, "other_spins_edge_above_the_conduction_band_bottom_eV": 0.23, "top_and_bottom_have_opposite_spins": false}, "ground_state": {"method": "r²SCAN+U", "program": "our DFT code", "energy_above_hull_meV_per_atom": 38, "magnetic_order": "ferromagnetic", "kind_of_order_is_decided_in_this_method": false}, "notes_on_the_results": {"notes": ["The rest of the states lies in shells that aren't named, such as most elements' outer s, or in no orbital, as between the atoms. At the conduction-band bottom it is so large that the named shells are a poor description. Most metals' empty p shells aren't projected on, so their neighbours' counts and shares take in part of that weight.", "The remaining notes are on the crystal's structure and ground state.", "The magnetic order is undecided, since the lowest states are too close to rank with confidence.", "The gap depends on the order: in r²SCAN+U and on the same k-points, another state, with opposed spins and no net moment, has a gap that is 0.15 eV wider."]}, "run_times": {"this_property": ["Our DFT code, r²SCAN+U single point with density of states, 2 runs (12 atoms, 144 k-points, 1,352-point k-mesh for the density of states, spin-polarised): 48 to 71 s each on 16 vCPUs (Intel Xeon).", "Of these, the runs added for the analysis of the shells (methods run: r²SCAN+U) used 13 vCPU-minutes.", "Of these, the runs added for the analysis of the band edges (methods run: r²SCAN+U) used 19 vCPU-minutes.", "A calculation may also rest on runs that weren't added for it."]}}